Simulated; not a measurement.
{"formula": "Y4MgRh2Cu", "space_group": "P4/mmm", "property": "plasma frequency and Fermi velocity", "method": {"name": "r²SCAN", "program": "The DFT code and BoltzTraP2 26.3.1", "known_error": "In our tests on 28 metals, its plasma frequencies missed the measured ones by 13% in the median and were mostly too high, most of all in the magnets Fe and FeSn, at 1.7 and 2.6 times the measured."}, "notes": ["BoltzTraP2 interpolated the bands from 126 irreducible k-points. The sums over the Fermi surface are at 300 K, without spin–orbit coupling. The plasma frequency is Drude's, unscreened. All electrons are taken to have one mean free path λ, which isn't calculated. Correlations that make electrons heavier are left out."], "structure": {"cell": {"a": 4.94, "c": 7.05}, "sites": [["Y", "4i", 0, 0.5, 0.2612], ["Mg", "1a", 0, 0, 0], ["Rh", "1b", 0, 0, 0.5], ["Rh", "1c", 0.5, 0.5, 0], ["Cu", "1d", 0.5, 0.5, 0.5]], "relaxed_in": "r²SCAN", "starting_structure": "a calculated one from the Open Quantum Materials Database"}, "values": {"plasma_frequency_eV": 4.46, "rms_fermi_velocity_1e5_m_per_s": 5.27, "resistivity_times_mean_free_path_1e-16_ohm_m2": 13.3, "lowest_plasma_frequency_eV": 4.38, "highest_plasma_frequency_eV": 4.5, "resistivity_times_mean_free_path_along_best_axis_1e-16_ohm_m2": 13.1, "resistivity_times_mean_free_path_along_worst_axis_1e-16_ohm_m2": 13.9}, "ground_state": {"method": "r²SCAN", "program": "dft", "energy_above_hull_meV_per_atom": 88, "magnetic_order": "none"}, "notes_on_the_results": {"notes": ["The plasma frequency is 4.50 eV in the ab plane and 4.38 along c, with a root mean square of 4.46. On their own k-mesh, these sums have 0.59 states per eV and atom at the Fermi level.", "The resistivity times λ is 13.1 × 10⁻¹⁶ Ω m² in the ab plane and 13.9 along c, with a harmonic mean of 13.3."]}, "run_times": {"this_property": ["r²SCAN single point with band energies, 2 runs (8 atoms, 256 k-points): 8 s (bands at 60 k-points) and 18 s (bands at 126 k-points) on 4 vCPUs.", "r²SCAN single point with band energies (8 atoms, 256 k-points, bands at 320 k-points): 12 s on 16 vCPUs (AMD EPYC).", "BoltzTraP2, band interpolation and Boltzmann transport, 2 runs (8 atoms, 5 bands): 4 s (60 irreducible k-points) and 4 s (126 irreducible k-points) on 4 vCPUs (Intel Xeon).", "Together these used 5.5 vCPU-minutes."]}}